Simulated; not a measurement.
{"material": "amorphous Zn₇₃Hf₁₉In₈ oxide", "nominal_atomic_percent": {"Hf": 8.52, "In": 3.59, "O": 55.16, "Zn": 32.74}, "how_its_cells_were_made": "The learned potential PET-MAD-S 1.6 cooled 6 melts of about 99 atoms (starting temperature 3600 to 4300 K) at 83 to 240 K/ps, with its pressure corrected to DFT's, to 45% of their starting temperature, and then to 300 K in a few ps. VASP, in r²SCAN+rVV10 without spin, then relaxed each glass's atoms and volume at 0 K. Springs kept the hot anions from pairing. So fast a quench leaves more disorder than a real glass has, and the composition may really crystallise or unmix.", "cells": 6, "density": {"method": "The volume that VASP's r²SCAN+rVV10 gave after the learned potential's quench.", "known_error": "It was 4% from the measured density (root mean square) in 45 oxide glasses and dense films.", "g_per_cm3": 6.61}, "thermal_conductivity": {"method": "Calculated by the harmonic theory of Allen and Feldman, in r²SCAN+rVV10 without spin, by our plane-wave PAW DFT code. That relaxed each cell's atoms again at its volume, to 0.003 eV/Å, and found its force constants by perturbation theory, at 500 eV and Γ. They were interpolated to 4×4×4 wavevectors, with the long-ranged forces of the Born charges. A mode's diffusivity sums its couplings to the others by the heat flux, and we gave that sum's delta function a Gaussian's standard deviation of 0.89 to 0.98 meV, which is four spacings of the lower half of the modes. The modes have Bose–Einstein statistics, and the structure is frozen at every temperature. Anharmonicity, the long free paths of sound waves, any electrons' heat and a film's interfaces are left out.", "known_error": "It usually reads low, and it failed its check on films. For about 55 bulk oxide glasses at room temperature, it gave a median 0.8 of the measured value, and 0.65 to 1.1 for eight in ten. About a quarter of those were measured as diffusivities, which we multiplied by our own heat capacities. For 19 oxide and nitride films the median was 0.8 too, but that range was 0.5 to 1.6, and it predicted the changes between one laboratory's films no better than assuming none. In–Zn and In–Ga–Zn oxides read 0.45 to 0.75, and no oxide of Hf or Zr could be checked. Other temperatures are nearly unchecked, and the cold values can be much lower still, as Si₃N₄'s was at 100 K.", "numerical_tests": "In tests on three to fourteen oxide cells each, other k-points, a higher cutoff or HSE06 moved the value at 300 K by under 2%. Twice the atoms moved Al₂O₃'s by 2%, and SiO₂'s by −1 ± 8%. VASP's force constants, with our own sum, agreed within 3% in two cells.", "cautions": ["Some of these results are doubtful; see the notes after them."], "at_300_k_w_per_m_k": 0.753, "its_standard_error_over_the_cells": 0.01, "by_cell_at_300_k_w_per_m_k": {"1": 0.784, "2": 0.71, "3": 0.727, "4": 0.772, "5": 0.751, "6": 0.777}, "thermal_diffusivity_at_300_k_mm2_per_s": 0.283, "by_temperature_w_per_m_k": {"100 K": 0.434, "150 K": 0.562, "200 K": 0.65, "250 K": 0.711, "300 K": 0.753, "400 K": 0.804, "500 K": 0.832, "600 K": 0.848}, "notes_on_the_results": {"cautions": ["In cell 6, some interpolated modes away from Γ are imaginary, and are left out."]}}, "minimum_thermal_conductivity": {"method": "Cahill and Pohl's formula, for comparison, with the speeds of sound from Voigt's averages of VASP's r²SCAN+rVV10 elastic constants. For those a learned potential proposed how the ions follow a strain.", "known_error": "For about 75 oxides and nitrides, the value at 300 K was a median 1.0 times the measured one, and 0.7 to 1.6 for eight in ten. Such cells' Young's moduli average about a fifth under the measured ones, so the speeds are probably a tenth low.", "longitudinal_and_transverse_speeds_km_per_s": [4.69, 2.28], "at_300_k_w_per_m_k": 0.87, "at_high_temperature_w_per_m_k": 0.96}, "thermodynamics": {"method": "Our harmonic sums over the same r²SCAN+rVV10 modes of our DFT code, at constant volume.", "known_error": "They weren't checked against measurements. They leave out anharmonicity, expansion, the glass transition and the configurational entropy.", "heat_capacity_j_per_g_k": {"100 K": 0.192, "150 K": 0.271, "200 K": 0.33, "250 K": 0.373, "300 K": 0.403, "400 K": 0.44, "500 K": 0.46, "600 K": 0.473}, "vibrational_entropy_at_300_k_j_per_k_and_mole_of_atoms": 23.3, "zero_point_energy_mev_per_atom": 59.1}, "vibrations": {"method": "Our sums over the same harmonic r²SCAN+rVV10 modes and Allen–Feldman diffusivities of our DFT code, with the cells pooled. A participation ratio is 1 where all atoms share a mode's energy equally.", "known_error": "They weren't checked against measurements. In four cells of various glasses, VASP's wavenumbers agreed within about 5 cm⁻¹ (root mean square). So small a cell describes the lowest band poorly, and overstates a localised mode's participation ratio.", "columns": ["per cent of the modes", "their mean diffusivity in mm²/s", "per cent of the conductivity at 300 K", "their mean participation ratio at Γ", "per cent of the infrared intensity at Γ, by the Born charges of every cell"], "by_wavenumber_per_cm": {"0 to 50": [2.2, 0.725, 7.1, 0.18, 0.2], "50 to 100": [11.4, 0.385, 19.3, 0.3, 1.1], "100 to 150": [13.4, 0.338, 19.5, 0.34, 1.8], "150 to 200": [9.8, 0.324, 13.3, 0.37, 3.5], "200 to 250": [8.5, 0.247, 8.5, 0.38, 5.5], "250 to 300": [6.7, 0.167, 4.3, 0.32, 8.9], "300 to 350": [6.1, 0.19, 4.2, 0.24, 14.1], "350 to 400": [6.1, 0.22, 4.6, 0.24, 16.8], "400 to 450": [6.5, 0.232, 4.8, 0.25, 16.5], "450 to 500": [6.8, 0.243, 4.8, 0.26, 12.0], "500 to 550": [6.4, 0.223, 3.8, 0.25, 7.0], "550 to 600": [6.0, 0.205, 3.0, 0.21, 4.8], "600 to 650": [4.6, 0.192, 1.9, 0.18, 3.6], "650 to 700": [2.9, 0.132, 0.8, 0.12, 2.0], "700 to 750": [1.6, 0.058, 0.2, 0.06, 1.2], "750 to 800": [0.7, 0.022, 0.0, 0.04, 0.9], "850 to 900": [0.1, 0.012, 0.0, 0.02, 0.1]}}, "dielectric_response": {"method": "Perturbation theory in r²SCAN+rVV10 by our DFT code, on a shifted 2×2×2 mesh, with the ions' part from the harmonic modes at Γ. One soft mode can dominate that part in a cell, so these are medians over every cell.", "known_error": "These weren't themselves checked against measurements. In 356 oxide cells both constants were a median 2% above those of a method in VASP, whose static constant erred by about 25% against measured oxides. That one was 1.6 to 1.8 times too high for five of nine films with much La or Zr, and only 0.4 to 0.6 of the four highest measured constants, those of Nb₂O₅, SrTa₂O₆, LaLuO₃ and a bismuth borate.", "electronic_dielectric_constant": 4.19, "static_dielectric_constant": 14.4, "mean_born_charges_e": {"Hf": 4.83, "In": 3.21, "O": -2.21, "Zn": 2.11}}, "notes_on_the_results": {"remarks": ["1 of the 6 melts showed Bragg peaks at first, and ended amorphous only when cooled again, faster."]}, "run_times": ["r²SCAN+rVV10 relaxation, perturbation theory with a field and Allen–Feldman sums in our DFT code, 6 runs (96 to 103 atoms): 628 to 835 s each on 16 vCPUs (AMD EPYC)."]}